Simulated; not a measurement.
{"formula": "Rb2TcClF5", "space_group": "I4mm", "property": "relaxed structure and formation energy", "method": {"name": "r²SCAN", "program": "dft", "known_error": "On oxides and halides in our tests, it missed measured formation enthalpies by 0.07 eV per atom and volumes by 1% on average. Its competing phases and elements may have used any of our builds. Put on one zero, their energies agreed within 0.13 meV per atom in nine of ten, but about one magnetic run in fifty ended in another state."}, "notes": ["A learned potential took the relaxation's first steps, and DFT finished it. No distortion of lower symmetry was looked for, except any that an order of spins or orbitals brings, so the crystal may be unstable against one.", "The hull is built from a list of measured and predicted phases of these elements, in the same method. Most of those were relaxed by a learned potential and then loosely by DFT, which in a few left the potential's cell as it was.", "In our tests the cohesive energies of 22 transition metals missed by 0.4 eV per atom on average, and a compound carries its elements' errors in proportion.", "The density takes Tc's mass number as 98.", "A label such as F1 counts that element's sites, in the structure's order.", "The formation energy is relative to bcc Rb, hcp Tc, Cl₂ molecules and F₂ molecules.", "Our list of phases has no other structure of this formula, so none was compared.", "Technetium has no stable isotope, so this crystal is radioactive.", "Its gap is called direct or indirect in the zone of the magnetic cell, which is twice as large as the crystal's primitive cell and folds its bands.", "r²SCAN can choose the wrong magnetic order, or give one to a crystal that really has none."], "caution": "Some of these results are doubtful; see the notes after them.", "values": {"formation_energy_eV_per_atom": -2.635, "energy_above_hull_meV_per_atom": 40, "cohesive_energy_eV_per_atom": 4.13, "band_gap_eV": 2.69, "gap_is_direct": false, "least_direct_gap_eV": 2.7, "density_g_per_cm3": 3.72, "volume_Å3_per_atom": 19.81, "magnetic_order": "antiferromagnetic", "kind_of_order_is_decided_in_this_method": true, "net_moment_μB_per_formula_unit": 0.0, "dimensions_of_bonding": 3, "is_polar": true, "nearest_neighbours_Å": {"Tc–F": 1.94, "Tc–Cl": 2.35, "Rb–F": 3.11}, "neighbours": {"Rb": "10 F (4 at 3.11, 4 at 3.16 and 2 at 3.27 Å) and 2 Cl at 3.28 Å [distorted RbF₁₀Cl₂ cuboctahedron]", "Tc": "5 F at 1.94 Å and 1 Cl at 2.35 Å [TcF₅Cl octahedron]", "Cl": "1 Tc at 2.35 Å and 4 Rb at 3.28 Å", "F1": "1 Tc at 1.94 Å and 4 Rb at 3.27 Å", "F2": "1 Tc at 1.94 Å and 4 Rb (2 at 3.11 and 2 at 3.16 Å)"}, "shortest_distances_of_other_pairs_Å": {"Rb–Tc": 3.85}, "lowest_mixture_of_other_formulas": [{"formula": "Rb2TcF6", "space_group": "P-3m1", "share_of_atoms": 0.833, "formation_energy_eV_per_atom": -2.873}, {"formula": "Rb2TcCl6", "space_group": "Fm-3m", "share_of_atoms": 0.167, "formation_energy_eV_per_atom": -1.688, "structure_is_from": "the Materials Project"}], "energy_above_that_mixture_meV_per_atom": 40}, "structure": {"cell": {"a": 6.525, "c": 8.378}, "sites": [["Rb", "4b", 0, 0.5, 0], ["Tc", "2a", 0, 0, 0.243], ["Cl", "2a", 0, 0, 0.9627], ["F", "2a", 0, 0, 0.474], ["F", "8c", 0.2106, 0.2106, 0.2453]], "relaxed_in": "r²SCAN", "before_relaxation": {"source": "a calculated one from the Alexandria database", "space_group": "I4mm", "cell": {"a": 6.63, "c": 8.648}, "sites": [["Rb", "4b", 0, 0.5, 0], ["Tc", "2a", 0, 0, 0.2407], ["Cl", "2a", 0, 0, 0.9677], ["F", "2a", 0, 0, 0.4685], ["F", "8c", 0.2102, 0.2102, 0.2428]]}}, "notes_on_the_results": {"notes": ["Without a U, the gap in r²SCAN of a compound with moments on an open d shell can be several times too narrow."]}, "run_times": {"relaxation_and_ground_state": ["The learned potential PET-MAD, first guess at the structure, which DFT may not use (9 atoms): 9 s on 4 vCPUs (AMD EPYC).", "r²SCAN single point, 9 runs: from 6 s (9 atoms, 75 k-points, light settings) to 29 s (18 atoms, 96 k-points, spin-polarised) on 4 vCPUs (Intel Xeon), summing to 2.3 min.", "r²SCAN relaxation (9 atoms, 75 k-points, spin-polarised, 6 steps): 28 s on 4 vCPUs (Intel Xeon).", "r²SCAN single point with band energies, 2 runs (18 atoms, 96 k-points, spin-polarised): 12 s (bands at 43 k-points) and 20 s (bands at 30 k-points) on 16 vCPUs.", "Together these used 20 vCPU-minutes."]}}